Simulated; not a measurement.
{"formula": "RbBS2", "space_group": "R-3c", "property": "electronic permittivity and Born charges", "method": {"name": "HSE06 perturbation theory, with the ions held, on the structure from r²SCAN+rVV10", "program": "dft", "known_error": "In our tests of HSE06 on 19 crystals without moments, the electronic permittivity was typically 2% from the measured one, and at worst 35% too low."}, "notes": ["Those differ slightly, which adds to the error of any difference between the runs, and can by itself fail a check.", "The indices and the reflectance, at normal incidence, hold well below the gap and above the vibrations, and the polarisability is by Clausius and Mossotti's relation. A single permittivity is a mean over directions, and the single index and the reflectance follow from the mean electronic permittivity. The principal indices are listed lowest first, and the birefringence is their spread.", "Tensors have x along a and y in the plane of a and b, and a Born tensor is that of the atom at its site's listed position, with a row for each direction of the field. An element's sites are numbered in the structure's order.", "The structure's stability wasn't tested in HSE06.", "The remaining notes are on the crystal's structure and ground state.", "The gap in r²SCAN+rVV10 is typically 20 to 30% too narrow, by our tests."], "caution": "Some of these results are doubtful; see the notes after them.", "structure": {"cell": {"a": 15.908, "c": 8.702}, "sites": [["Rb", "18e", 0.4472, 0, 0.25], ["B", "18e", 0.1132, 0, 0.25], ["S", "18e", 0.2246, 0, 0.25], ["S", "18e", 0.8828, 0, 0.25]], "relaxed_in": "r²SCAN+rVV10", "starting_structure": "a measured one from the Crystallography Open Database"}, "values": {"electronic_permittivity": 3.25, "refractive_index": 1.8, "principal_refractive_indices": [1.584, 1.903, 1.903], "birefringence": 0.319, "reflectance_below_the_gap": 0.082, "electronic_polarisability_Å3_per_formula_unit": 10.8, "electronic_permittivity_tensor": [[3.62, 0, 0], [0, 3.62, 0], [0, 0, 2.51]], "born_charges_e": [{"site": "Rb", "mean": 1.26, "tensor": [[1.13, 0, 0], [0, 1.48, 0.04], [0, -0.03, 1.16]]}, {"site": "B", "mean": 1.46, "tensor": [[2.65, 0, 0], [0, 1.68, -0.01], [0, 0, 0.04]]}, {"site": "S1", "mean": -1.63, "tensor": [[-2.84, 0, 0], [0, -1.13, -0.04], [0, 0, -0.92]]}, {"site": "S2", "mean": -1.08, "tensor": [[-0.94, 0, 0], [0, -2.04, -0.05], [0, -0.04, -0.28]]}]}, "ground_state": {"method": "r²SCAN+rVV10", "program": "dft", "energy_above_hull_meV_per_atom": 0, "magnetic_order": "none"}, "notes_on_the_results": {"notes": ["The field's k-mesh was a little too coarse. So HSE06's response is corrected by two thirds of the change that r²SCAN shows from that mesh to a converged one, since HSE06's electronic permittivity changed by about that share in our tests. Uncorrected, the mean electronic permittivity is 3.20."]}, "run_times": {"this_property": ["HSE06 single point (24 atoms, 4 k-points): 15 s on 16 vCPUs (AMD EPYC).", "HSE06 DFPT permittivity and Born charges with their ground state (24 atoms, 4 k-points): 3.9 min on 16 vCPUs (AMD EPYC).", "r²SCAN DFPT permittivity and Born charges with their ground state (24 atoms, 4 k-points): 91 s on 4 vCPUs (AMD EPYC).", "r²SCAN DFPT permittivity and Born charges with their ground state (24 atoms, 3×3×3 k-mesh, further k-points of its own for the field's response): 43 s on 16 vCPUs (Intel Xeon).", "Together these used 84 vCPU-minutes."]}}